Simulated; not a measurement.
{"formula": "SrAg6O4", "space_group": "Pnna", "property": "lattice thermal conductivity", "of": {"temperature_K": 300}, "method": {"name": "the phonons' Boltzmann equation with three-phonon, four-phonon and isotope scattering, and wave-like tunnelling between branches, on forces from r²SCAN", "program": "The DFT code, phono3py 4.13 and FourPhonon 1.3, with our own scripts for the force constants", "known_error": "In our test of r²SCAN near 300 K on 7 crystals with such strongly damped phonons, it was typically a factor of 1.4 from the measured value, and mostly too low."}, "notes": ["The conductivity is a mean over directions, for the perfect lattice as it is at 0 K, whether or not that survives to this temperature.", "The force constants were fitted to the forces in 36 randomly displaced supercells, with Born charges found by perturbation theory with r²SCAN.", "The strongest bonds set the cubic forces' share, which says little of a loosely held atom.", "The carriers' medians are weighted by the heat that each mode carries, and that of the free path needn't be the product of the other two. These medians follow whichever modes still carry the heat, so more scattering can raise them.", "Branches are counted from the lowest at each wavevector.", "The phonons' mesh has 105 wavevectors, and a listed mode's share of the heat is that of all its equivalent wavevectors together. The modes nearest Γ also stand for the longer waves that the mesh misses, so their shares, and those of the lowest frequencies, depend on the mesh. The four-phonon rates are sampled at random, so the lifetime and share of a mode that is scattered mostly that way can be far off.", "Tunnelling between branches is in the conductivity, and is left out of the shares of the heat and of the medians.", "An element's sites are numbered in the order in which the structure lists them.", "Wavevectors q are in the reciprocal axes of the conventional cell.", "The remaining notes are on the crystal's structure and ground state.", "r²SCAN puts Cu's and Ag's filled d levels too high, so such a compound's gap is typically 0.8 to 1.5 eV too narrow, and can close."], "caution": "Some of these results are doubtful; see the notes after them.", "values": {"conductivity_W_per_m_K": 0.65, "conductivity_by_axis_W_per_m_K": {"a": 0.61, "b": 0.65, "c": 0.7}, "isotopically_pure_conductivity_W_per_m_K": 0.66, "conductivity_in_100_nm_grains_W_per_m_K": 0.62, "conductivity_by_axis_within_one_100_nm_grain_W_per_m_K": {"a": 0.56, "b": 0.63, "c": 0.66}, "frequency_below_which_heat_is_carried_in_100_nm_grains_cm-1": {"50%": 29, "90%": 135}, "percent_of_heat_by_the_lowest_three_branches_in_100_nm_grains": 50, "lattice_thermal_diffusivity_mm2_per_s": 0.29, "isochoric_heat_capacity_MJ_per_m3_K": 2.25, "heat_carriers": {"median_free_path_nm": 6.0, "median_speed_km_per_s": 1.2, "median_lifetime_ps": 5.0, "percent_of_heat_capacity_that_carries_half_the_heat": 0.89}, "frequency_below_which_heat_is_carried_cm-1": {"50%": 26, "90%": 130}, "percent_of_heat_by_frequency_cm-1": {"0 to 25": 45, "25 to 50": 27, "50 to 75": 8, "75 to 100": 5, "100 to 125": 4, "125 to 150": 3, "150 to 175": 2, "175 to 200": 0, "200 to 225": 0, "225 to 250": 0, "over 250": 5}, "percent_of_heat_by_branch": {"1": 20, "2": 26, "3": 7, "4": 5, "5": 5, "6": 1, "7 to 132": 35}, "modes_that_carry_the_most_heat": [{"branch": 3, "at": "q = (1/7, 0, 0)", "equivalent_wavevectors": 2, "frequency_cm-1": 24, "speed_km_per_s": 2.9, "lifetime_ps": 9.3, "percent_of_heat": 4.2}, {"branch": 2, "at": "q = (1/7, 0, 1/5)", "equivalent_wavevectors": 4, "frequency_cm-1": 15, "speed_km_per_s": 1.4, "lifetime_ps": 20, "percent_of_heat": 3.7}, {"branch": 2, "at": "q = (1/7, 1/3, 1/5)", "equivalent_wavevectors": 8, "frequency_cm-1": 21, "speed_km_per_s": 1.4, "lifetime_ps": 8.3, "percent_of_heat": 3.0}, {"branch": 2, "at": "q = (0, 1/3, 1/5)", "equivalent_wavevectors": 4, "frequency_cm-1": 18, "speed_km_per_s": 1.4, "lifetime_ps": 13, "percent_of_heat": 3.0}, {"branch": 5, "at": "q = (0, 1/3, 0)", "equivalent_wavevectors": 2, "frequency_cm-1": 30, "speed_km_per_s": 2.6, "lifetime_ps": 5.4, "percent_of_heat": 2.8}, {"branch": 2, "at": "q = (1/7, 1/3, 0)", "equivalent_wavevectors": 4, "frequency_cm-1": 18, "speed_km_per_s": 1.4, "lifetime_ps": 12, "percent_of_heat": 2.7}, {"branch": 4, "at": "q = (0, 0, 1/5)", "equivalent_wavevectors": 2, "frequency_cm-1": 26, "speed_km_per_s": 3.1, "lifetime_ps": 4.9, "percent_of_heat": 2.6}, {"branch": 2, "at": "q = (0, 0, 1/5)", "equivalent_wavevectors": 2, "frequency_cm-1": 11, "speed_km_per_s": 1.5, "lifetime_ps": 19, "percent_of_heat": 2.5}], "heat_capacity_weighted_anharmonic_linewidth_percent_of_frequency": 5.4, "that_linewidth_without_four_phonon_scattering_percent": 3.6, "cubic_forces_at_classical_thermal_displacements_percent_of_harmonic": 25, "four_phonon_percent_of_heat_carrying_phonons_scattering": 24, "tunnelling_percent_of_conductivity": 48}, "structure": {"cell": {"a": 6.497, "b": 12.459, "c": 8.937}, "sites": [["Ag", "4a", 0, 0, 0], ["Ag", "4d", 0.0933, 0.25, 0.25], ["Ag", "8e", 0.076, 0.739, 0.4604], ["Ag", "8e", 0.2076, 0.1212, 0.7355], ["Sr", "4c", 0.25, 0, 0.382], ["O", "8e", 0.0457, 0.6199, 0.917], ["O", "8e", 0.0923, 0.6033, 0.3268]], "relaxed_in": "r²SCAN", "starting_structure": "a measured one from the Crystallography Open Database"}, "ground_state": {"method": "r²SCAN", "program": "dft", "energy_above_hull_meV_per_atom": 2, "magnetic_order": "none"}, "notes_on_the_results": {"notes": ["The conductivity would be 19% higher without four-phonon scattering, and unchanged in the relaxation-time approximation.", "Our own correction for the longest sound waves, which phono3py's mesh samples poorly, gives 8% of the conductivity.", "The grains' walls are taken to scatter every phonon. The conductivity in grains includes 0.32 W/(m K) of tunnelling, which was calculated again with the walls' scattering added to the modes' widths. The values by axis within one grain include tunnelling.", "Tunnelling isn't calculated again for the mean values without four-phonon scattering and with one isotope of each element, but is held at 0.31 W/(m K).", "By the fitted force constants, the lowest optical mode at Γ is 22 cm⁻¹, with 79% of its kinetic energy on Ag (31% on Ag1 and 28% on Ag4), 11% on Sr and 10% on O; and the lowest mode of the waves that double the cell, at q = (0, 1/2, 0), is 16 cm⁻¹, moving the atoms mostly along a, with 81% of its kinetic energy on Ag (27% on Ag4 and 22% on Ag1) and 10% on Sr. Under 40 cm⁻¹ the fit can be off by tens of cm⁻¹, and can hide a weak instability. A mode can be low because its atoms are heavy, so these shares needn't show which atom is held most loosely.", "At 300 K its phonons are strongly damped. Heat then also shifts their frequencies, which is left out, and can change the value by a third or more.", "A separate calculation of its harmonic spectrum, by frozen waves, found no imaginary mode at its own wavevectors."]}, "run_times": {"this_property": ["Drawing of randomly displaced supercells: 4 s on 4 vCPUs (AMD EPYC).", "r²SCAN single point, 40 runs: from 26 s (176 atoms, 2 k-points) to 2.5 min (220 atoms, 2×2×2 k-mesh) on 16 vCPUs, summing to 41 min.", "r²SCAN DFPT permittivity and Born charges with their ground state (44 atoms, 36 k-points, further k-points of its own for the field's response): 4.9 min on 16 vCPUs (AMD EPYC).", "phono3py and FourPhonon, phonon Boltzmann transport with three-phonon scattering and randomly sampled four-phonon processes, after a fit of force constants to given forces (44 atoms, 105 three-phonon q-points): 12 min on 16 vCPUs (AMD EPYC).", "Together these used 15 vCPU-hours."]}}